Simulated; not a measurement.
{"material": "amorphous SiO₂/largely crystalline HfO₂ with an oxide layer of 75% Bi and 25% La", "family": "dipole layers between amorphous silica and largely crystalline hafnia", "design": {"dopant": "La", "codopant": "Bi", "share": 75}, "added_cations_1e14_per_cm2": {"Bi": 5.44, "La": 1.81}, "method": "Learned potentials made this structure. NEP89 quenched the two films, and PET-MAD relaxed them, and then, with every mass set to 25 u, melted the middle of the stack at 5000 K, held it at 3200 K for 4.5 ps, cooled it to 1400 K in 9 ps and then to 100 K, and relaxed it. r²SCAN at 500 eV (PAW, Γ point, dipole correction) then relaxed it for up to 12 steps, towards 0.12 eV/Å. Atoms tagged 0 stayed where the potentials put them, and those tagged 2 moved as one body. The undoped stacks' and crystalline oxides' values were calculated beforehand in the DFT code, with the same PAW files. A threshold shift is the vacuum step of a blank, which is the same stack with a layer of HfO₂, less this stack's.", "check_against_measurements": "This method missed its check: for six elements, differences between mean shifts were 0.32 V off, where 0.25 was allowed and predicting no change gives 0.44. That supports a large change's direction, and not its size. The other quantities are unchecked. No measured shift was compared for Bi.", "limits": "There is no silicon channel, gate metal or fixed charge, and the layer was put at the interface by hand. The potentials have no explicit long-range electrostatics. PET-MAD's energies favour large dipoles more than r²SCAN's do, so it probably exaggerates differences between layers. The slab's free faces can set its gap. The melt's height is fixed by an assumed volume for each oxide, which the added thickness mostly repeats.", "note": "This is one small glass. Its step scatters from glass to glass by 0.6 to 1.2 V, depending on the layer, so only the mean of many is a prediction. A state's shares are as the DFT code divides it among the atoms, and another division would give other shares.", "zero_of_the_shifts": "The blank only adds HfO₂ to HfO₂, which should shift nothing, yet its vacuum step lies 0.26 ± 0.05 V from that of the stack with no layer, for an unknown cause. So the zero of these shifts is unsure by about that much, and those from the blank were mostly more negative than the measured ones.", "threshold_shift_of_all_cells_V": {"mean": -0.705, "standard_error": 0.06, "cells": 126, "mean_from_the_stack_with_no_layer": -0.448}, "r2SCAN": {"vacuum_step_hafnia_less_silica_eV": 0.426, "slab_gap_eV": 3.11, "highest_filled_state_shares": {"O": 0.95, "Si": 0.0, "Hf": 0.04, "Bi": 0.0, "La": 0.0}, "lowest_empty_state_shares": {"O": 0.45, "Si": 0.01, "Hf": 0.04, "Bi": 0.49, "La": 0.02}, "threshold_shift_V": -2.071, "largest_force_left_eV_per_angstrom": 0.116, "dopants": {"Bi": {"effective_coordination_number": 3.45, "oxygen_bond_angstrom": 2.167, "share_of_its_oxygens_on_Si": 0.22, "share_of_its_oxygens_on_Hf": 0.67}, "La": {"effective_coordination_number": 5.74, "oxygen_bond_angstrom": 2.403, "share_of_its_oxygens_on_Si": 0.1, "share_of_its_oxygens_on_Hf": 0.7}}, "Si_O_Si_bridges": 46, "oxygens_on_one_Si": 4, "O_O_bonds": 0}, "structure_from_the_learned_potentials": {"cell_angstrom": [10.5, 10.5, 30.0], "elements": "O O O O O O Si Si Si O O O Si O Si Si Si Si O O O O O Si O O O Si O O Si O O O Si O O O Si O O Si O O O O O Si Si O Si O O O O O Si O O Si O Si O Si Si Si O O Si O O O O Hf Hf O Hf Hf O O Hf O O O Hf O O O O O O O Hf O Hf O O O O O Hf Hf O O O Hf Hf Hf O Hf O Hf O O O Hf O Hf O O O O O Hf O O O O O Hf O O Hf O Hf O O O Hf O O Hf Hf O O O Bi O O O O Bi Bi O O Bi O La O Bi La O O Bi", "tags": "11001100000011010001100001110101101101101100000100001011100001010101011112222112122221212122212121222122211211112112121221211112221211111111221211111111111111111111", "positions_angstrom": [[0.642, 5.177, 12.21], [3.017, 5.554, 10.927], [2.245, 6.961, 6.177], [9.739, 0.756, 5.39], [0.918, 1.121, 11.326], [7.46, 10.103, 10.057], [4.377, 3.445, 6.958], [8.325, 4.834, 6.738], [2.793, 5.748, 7.105], [3.972, 4.904, 6.326], [1.731, 2.239, 9.028], [9.006, 8.667, 5.718], [5.3, 0.203, 12.38], [4.174, 9.655, 12.818], [6.05, 4.673, 8.966], [7.992, 0.16, 11.503], [5.438, 9.182, 6.794], [8.047, 7.608, 6.515], [8.058, 1.578, 7.161], [2.278, 3.218, 11.517], [3.698, 7.968, 10.771], [2.16, 9.079, 7.927], [0.265, 2.458, 6.967], [9.608, 6.411, 8.749], [4.755, 3.789, 8.518], [7.069, 3.892, 9.969], [1.64, 9.22, 12.251], [0.504, 10.078, 11.461], [3.973, 8.956, 6.119], [8.663, 4.261, 12.065], [6.451, 1.424, 7.039], [7.964, 1.801, 11.426], [3.253, 2.031, 16.089], [10.213, 9.863, 7.597], [9.955, 4.75, 11.186], [10.434, 3.456, 10.357], [1.187, 9.284, 5.52], [5.428, 5.972, 9.787], [5.877, 2.865, 13.841], [9.506, 5.06, 7.851], [9.486, 6.005, 10.302], [2.246, 4.735, 12.09], [5.422, 9.258, 8.438], [1.712, 4.614, 7.577], [3.032, 2.526, 6.844], [6.487, 8.022, 6.388], [5.645, 2.652, 6.326], [3.873, 6.537, 9.953], [9.346, 2.083, 6.301], [3.34, 6.514, 8.418], [2.411, 8.58, 6.392], [6.914, 4.845, 7.585], [6.85, 10.204, 12.581], [8.411, 7.38, 8.124], [0.456, 9.434, 10.019], [9.444, 10.095, 11.979], [1.238, 2.476, 10.537], [0.404, 7.352, 8.521], [8.251, 6.157, 5.802], [1.647, 2.975, 7.599], [6.047, 0.08, 6.235], [3.142, 8.517, 12.258], [5.942, 1.275, 8.572], [7.433, 3.331, 11.426], [10.173, 9.781, 5.976], [5.956, 10.43, 9.46], [8.738, 3.546, 5.817], [5.072, 0.35, 10.767], [0.667, 8.96, 8.541], [6.168, 3.61, 12.384], [9.017, 1.449, 20.615], [5.101, 1.483, 13.361], [5.54, 6.686, 20.776], [1.978, 4.279, 23.077], [8.975, 4.273, 23.084], [0.226, 0.138, 22.786], [0.231, 6.863, 24.179], [7.248, 7.821, 20.488], [5.48, 9.234, 20.946], [7.229, 5.388, 22.799], [8.951, 10.472, 19.243], [7.229, 0.139, 22.793], [5.48, 5.719, 24.61], [0.21, 2.859, 22.595], [3.727, 1.61, 24.179], [7.161, 9.206, 18.984], [1.976, 0.47, 24.596], [1.886, 1.464, 20.711], [5.475, 2.907, 24.563], [0.185, 9.276, 19.054], [1.986, 8.163, 24.542], [3.745, 8.112, 22.59], [0.222, 1.611, 24.178], [8.903, 9.237, 20.94], [3.736, 6.865, 24.178], [1.898, 10.277, 17.172], [8.982, 8.16, 24.556], [8.879, 8.028, 17.175], [1.982, 5.723, 24.602], [1.97, 2.909, 24.545], [5.481, 9.524, 23.074], [0.239, 7.801, 20.43], [8.978, 0.465, 24.603], [3.73, 0.139, 22.784], [5.486, 8.161, 24.554], [7.241, 2.665, 20.503], [5.367, 0.034, 19.324], [5.481, 4.274, 23.086], [0.576, 6.654, 18.493], [3.67, 2.575, 20.504], [1.984, 9.197, 20.94], [5.419, 5.227, 19.339], [5.472, 0.464, 24.601], [0.242, 1.292, 18.792], [1.946, 6.668, 20.567], [7.225, 1.611, 24.186], [3.721, 9.178, 19.033], [8.977, 9.524, 23.076], [8.748, 0.461, 17.081], [8.984, 5.717, 24.607], [3.735, 2.86, 22.597], [9.039, 3.158, 16.791], [3.733, 5.387, 22.794], [2.007, 10.459, 19.28], [0.928, 3.249, 14.847], [8.981, 6.76, 20.306], [8.943, 3.952, 20.867], [8.968, 2.908, 24.561], [7.223, 2.858, 22.6], [1.979, 9.528, 23.07], [3.675, 1.176, 18.997], [0.227, 5.385, 22.793], [3.718, 7.79, 20.475], [2.366, 4.964, 16.886], [2.138, 5.194, 18.988], [5.458, 1.509, 20.764], [3.831, 3.917, 18.999], [6.954, 3.844, 18.787], [2.757, 3.789, 15.416], [5.537, 4.027, 20.985], [0.225, 8.11, 22.593], [7.233, 6.864, 24.185], [0.227, 2.724, 20.458], [7.235, 8.109, 22.595], [4.915, 3.848, 14.695], [5.423, 0.024, 17.169], [7.158, 2.017, 16.942], [7.32, 2.645, 14.517], [2.02, 4.006, 20.909], [5.684, 6.783, 15.375], [2.903, 4.825, 13.542], [4.95, 6.077, 13.653], [6.791, 8.097, 16.972], [7.161, 1.209, 18.992], [6.827, 6.569, 18.521], [0.294, 7.553, 16.619], [3.84, 6.447, 18.888], [9.006, 5.199, 18.431], [3.21, 7.386, 13.375], [3.64, 0.023, 16.006], [9.424, 4.145, 14.669], [9.786, 5.82, 15.992], [0.454, 3.97, 18.885], [0.145, 1.482, 16.691]]}, "structure_after_r2SCAN": {"cell_angstrom": [10.5, 10.5, 30.0], "elements": "O O O O O O Si Si Si O O O Si O Si Si Si Si O O O O O Si O O O Si O O Si O O O Si O O O Si O O Si O O O O O Si Si O Si O O O O O Si O O Si O Si O Si Si Si O O Si O O O O Hf Hf O Hf Hf O O Hf O O O Hf O O O O O O O Hf O Hf O O O O O Hf Hf O O O Hf Hf Hf O Hf O Hf O O O Hf O Hf O O O O O Hf O O O O O Hf O O Hf O Hf O O O Hf O O Hf Hf O O O Bi O O O O Bi Bi O O Bi O La O Bi La O O Bi", "tags": "11001100000011010001100001110101101101101100000100001011100001010101011112222112122221212122212121222122211211112112121221211112221211111111221211111111111111111111", "positions_angstrom": [[0.646, 5.15, 12.189], [3.05, 5.465, 10.936], [2.245, 6.961, 6.177], [9.739, 0.756, 5.39], [0.788, 1.142, 11.281], [7.467, 10.099, 10.026], [4.377, 3.445, 6.958], [8.325, 4.834, 6.738], [2.793, 5.748, 7.105], [3.972, 4.904, 6.326], [1.731, 2.239, 9.028], [9.006, 8.667, 5.718], [5.27, 0.05, 12.348], [4.238, 9.411, 12.793], [6.05, 4.673, 8.966], [7.981, 0.13, 11.492], [5.438, 9.182, 6.794], [8.047, 7.608, 6.515], [8.058, 1.578, 7.161], [2.248, 3.173, 11.502], [3.608, 7.924, 10.712], [2.16, 9.079, 7.927], [0.265, 2.458, 6.967], [9.608, 6.411, 8.749], [4.755, 3.789, 8.518], [7.06, 3.878, 9.966], [1.65, 9.285, 12.225], [0.476, 10.084, 11.451], [3.973, 8.956, 6.119], [8.65, 4.22, 12.056], [6.451, 1.424, 7.039], [7.981, 1.769, 11.402], [3.405, 1.353, 15.924], [10.213, 9.863, 7.597], [9.936, 4.75, 11.193], [10.415, 3.488, 10.308], [1.187, 9.284, 5.52], [5.427, 5.969, 9.77], [5.855, 2.66, 13.793], [9.506, 5.06, 7.851], [9.471, 6.012, 10.302], [2.239, 4.677, 12.112], [5.422, 9.258, 8.438], [1.712, 4.614, 7.577], [3.032, 2.526, 6.844], [6.487, 8.022, 6.388], [5.645, 2.652, 6.326], [3.857, 6.486, 9.962], [9.346, 2.083, 6.301], [3.34, 6.514, 8.418], [2.411, 8.58, 6.392], [6.914, 4.845, 7.585], [6.844, 10.128, 12.542], [8.411, 7.38, 8.124], [0.437, 9.426, 10.011], [9.422, 10.045, 11.984], [1.192, 2.484, 10.521], [0.404, 7.352, 8.521], [8.251, 6.157, 5.802], [1.647, 2.975, 7.599], [6.047, 0.08, 6.235], [3.07, 8.42, 12.217], [5.942, 1.275, 8.572], [7.415, 3.293, 11.426], [10.173, 9.781, 5.976], [5.959, 10.418, 9.453], [8.738, 3.546, 5.817], [5.036, 0.246, 10.742], [0.667, 8.96, 8.541], [6.139, 3.493, 12.374], [9.034, 0.536, 20.525], [5.011, 1.341, 13.264], [5.567, 5.78, 20.689], [1.994, 3.363, 22.986], [8.991, 3.357, 22.992], [0.242, -0.779, 22.694], [0.247, 5.946, 24.087], [7.256, 6.922, 20.413], [5.506, 8.329, 20.845], [7.245, 4.472, 22.707], [9.0, 9.58, 19.146], [7.245, -0.777, 22.701], [5.496, 4.803, 24.518], [0.226, 1.943, 22.503], [3.743, 0.693, 24.087], [7.157, 8.345, 18.89], [1.992, -0.447, 24.504], [1.912, 0.569, 20.613], [5.49, 1.991, 24.472], [0.248, 8.406, 18.969], [2.002, 7.246, 24.45], [3.761, 7.195, 22.499], [0.238, 0.695, 24.086], [8.917, 8.343, 20.823], [3.752, 5.948, 24.086], [1.933, 9.542, 17.076], [8.997, 7.244, 24.464], [8.974, 7.256, 17.273], [1.998, 4.806, 24.51], [1.985, 1.993, 24.453], [5.497, 8.608, 22.982], [0.264, 6.914, 20.358], [8.993, -0.452, 24.512], [3.746, -0.777, 22.692], [5.502, 7.245, 24.462], [7.265, 1.784, 20.411], [5.377, -0.841, 19.246], [5.496, 3.357, 22.995], [0.598, 5.782, 18.452], [3.698, 1.697, 20.409], [2.004, 8.296, 20.848], [5.426, 4.358, 19.231], [5.488, -0.452, 24.51], [0.246, 0.419, 18.704], [1.958, 5.771, 20.529], [7.241, 0.694, 24.094], [3.736, 8.316, 18.953], [8.992, 8.607, 22.985], [8.822, -0.373, 16.963], [9.0, 4.801, 24.516], [3.751, 1.944, 22.506], [9.083, 2.324, 16.687], [3.749, 4.47, 22.702], [2.043, 9.585, 19.199], [1.058, 2.562, 14.617], [8.985, 5.868, 20.235], [8.945, 3.049, 20.754], [8.984, 1.991, 24.47], [7.239, 1.941, 22.509], [1.995, 8.612, 22.979], [3.709, 0.318, 18.883], [0.243, 4.469, 22.701], [3.732, 6.906, 20.395], [2.304, 4.143, 16.847], [2.137, 4.313, 18.954], [5.49, 0.613, 20.666], [3.841, 3.05, 18.912], [6.959, 2.951, 18.637], [2.824, 3.126, 15.324], [5.567, 3.13, 20.868], [0.241, 7.194, 22.501], [7.249, 5.948, 24.094], [0.237, 1.828, 20.377], [7.251, 7.192, 22.504], [4.888, 3.569, 14.702], [5.495, -0.846, 17.097], [7.202, 1.2, 16.881], [7.288, 2.327, 14.41], [2.034, 3.101, 20.817], [4.932, 6.622, 15.609], [2.84, 4.62, 13.596], [4.692, 5.921, 13.792], [6.875, 7.376, 16.946], [7.206, 0.35, 18.867], [6.818, 5.736, 18.395], [0.336, 6.749, 16.61], [3.837, 5.572, 18.83], [9.023, 4.35, 18.356], [2.957, 7.218, 13.239], [3.697, -0.711, 15.94], [9.512, 3.4, 14.581], [9.73, 5.08, 15.93], [0.456, 3.079, 18.804], [0.18, 0.69, 16.629]]}, "run_times": ["melt and quench of 2 cells with the learned potential PET-MAD, 64 runs (164 atoms): 2,636 to 8,797 s each on 4 vCPUs (AMD EPYC, Intel Xeon).", "r²SCAN relaxation, 127 runs (164 atoms): 116 to 1,249 s each on 16 vCPUs (AMD EPYC, Intel Xeon).", "HSE06 single point, 4 runs (164 atoms): 659 to 1,110 s each on 16 vCPUs (Intel Xeon)."]}